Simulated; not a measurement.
{"formula": "MgZn2O3", "space_group": "Imm2", "property": "point defect", "of": {"defect": "Cl on O's site", "site": ["O", "4d", 0, 0.1656, 0.7481]}, "method": {"name": "HSE06 supercell at one k-point, with the atoms held where r²SCAN left them after a search in PBEsol, and corrected for its size", "program": "VASP 6.6.1, with our DFT code for the band gap and the permittivities, and pydefect 0.10.1 for the correction"}, "notes": ["Charges from +1 to −1 were calculated, in a supercell of 54 atoms whose images lie 9.6 Å apart. There, at one mean-value k-point, away from Γ, VASP relaxed eleven defect structures with PBEsol, and then, with r²SCAN, the best at each charge that the defect held. A relaxation stops, often at its first step in the second functional, once it is predicted to gain under 4 meV more in the first or 8 meV in the second, and that gain is counted. One that runs out of steps may have up to 50 meV left. The size correction (after Kumagai and Oba) uses a static permittivity of 7.5 to 7.8 by axis. Of two sites it is on the one that is lowest at a charge of +1, by 0.32 eV in PBEsol. Its other charges were started only there, and on another site its levels may differ.", "Only the nearest neighbours are listed, so longer bonds may be left out.", "The remaining notes are on the crystal's structure and ground state.", "The gap of an oxide of Zn, Cd, In or tetravalent Sn in r²SCAN is often half the real one."], "caution": "Some of these results are doubtful; see the notes after them.", "structure": {"cell": {"a": 3.231, "b": 9.662, "c": 4.536}, "sites": [["Mg", "2a", 0, 0, 0], ["Zn", "4d", 0, 0.3333, 0.9961], ["O", "2b", 0, 0.5, 0.7443], ["O", "4d", 0, 0.1656, 0.7481]], "relaxed_in": "r²SCAN", "starting_structure": "a calculated one from the Alexandria database"}, "values": {"host_band_gap_eV": 3.21, "stable_charges": [1, 0], "transition_levels": [{"charges": "+1/0", "above_valence_band_eV": 3.14, "below_conduction_band_eV": 0.06, "kind": "shallow donor"}]}, "ground_state": {"method": "r²SCAN", "program": "our DFT code", "energy_above_hull_meV_per_atom": 47, "magnetic_order": "none"}, "notes_on_the_results": {"notes": ["VASP then ran HSE06 on two of the defect's structures and on the perfect cell, with the atoms held. Those are the states that were stable in r²SCAN or might become so, and the hybrid hasn't tested any other charge. The valence-band top is the perfect cell's highest level, moved by r²SCAN's step from its k-point to the true top, and the gap of 3.2 eV is HSE06's by our DFT code.", "As the Fermi level rises through the gap, the defect's charge goes from +1 to 0. (+1/0) is shallow: no deeper state of its electron was found, and a hydrogen-like model with a calculated band mass of 0.27 free-electron masses binds it by roughly 0.064 eV. No negative state was found to be stable in the gap.", "Counting from the valence-band top, the study from r²SCAN's energies, in the same gap, has (+1/0) shallow, about 0.064 eV from the conduction-band bottom by a hydrogen-like model.", "At a charge of +1, it has 3 Zn at 2.33 Å and 1 Mg at 2.35 Å, where O had 1 Mg at 1.97 Å and 3 Zn at 1.98 Å.", "In HSE06 some of the charge is in a band at a charge of 0, so that state is left out.", "At a charge of −1 the extra electrons spread widely from each of the search's usual starting structures that settled in PBEsol, whose conduction band lies too low. So four distorted starting structures were relaxed again at a k-point where that band lies 1.01 eV higher. None gave a settled structure with those electrons localised in the gap. A DX centre isn't ruled out.", "These further numbers aren't settled. A state at a charge of 0 isn't counted, since some of the charge is in a band. If it is counted, then by HSE06's own states, at +1 and 0, (+1/0) lies 0.51 eV inside the conduction band. The energy of so spread an electron depends on the cell. At its one k-point, the perfect crystal's lowest empty level lies 0.97 eV above the conduction-band bottom, and the electron gains up to 0.21 eV by exchange with itself.", "A shallow level's depth isn't the hybrid's own, since the model takes its mass and permittivity from the study in r²SCAN. HSE06 often makes so wide a gap too narrow, by a few tenths of an eV or, in the widest, by over 2 eV, so levels may lie further from one edge or both than is given, and one just inside the true gap may be missed."], "on_the_method": {"known_error": "Twenty donors' levels were 0.13 eV from measured ones on average, but the eight deeper than 0.1 eV were 0.3 off and the worst 1.2."}}, "run_times": {"this_property": ["Our DFT code, r²SCAN single point (6 atoms, 128 k-points): 6 s on 4 vCPUs (AMD EPYC).", "Our DFT code, HSE06 single point with band energies (6 atoms, 135 k-points, bands at 1 k-point): 20 s on 16 vCPUs (AMD EPYC).", "Our DFT code, r²SCAN single point with band energies (6 atoms, 243 k-points, bands at 4 k-points): 9 s on 4 vCPUs (AMD EPYC).", "Our DFT code, r²SCAN DFPT Γ-point phonons, permittivity and Born charges with their ground state (6 atoms, 192 k-points, further k-points of its own for the field's response): 48 s on 4 vCPUs (Intel Xeon 6975P-C).", "pydefect, finite-size charge corrections, 11 runs: 2 to 3 s each on 4 vCPUs, summing to 27 s.", "Its runs, timed or not, include those on the perfect crystal, and the semilocal search for the defect's structures."]}}